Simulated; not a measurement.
{"formula": "Ca3Ta2O8", "space_group": "I4_1/a", "property": "effective masses", "method": {"name": "r²SCAN without spin–orbit coupling or phonons, as the bare bands' conductivity masses, averaged over each edge's carriers at 300 K", "program": "The DFT code and BoltzTraP2 26.3.1"}, "notes": ["A carrier's mass is the harmonic mean over directions.", "The distance to the next band is the least at one k-point, among the states within 0.1 eV of the edge.", "A density-of-states mass gives the effective density of states at 300 K, and can lie under the conductivity mass where a band isn't parabolic.", "Spin–orbit coupling on its heavy atoms can change the masses markedly.", "Coordinates of k are in the reciprocal axes of the conventional cell.", "The remaining notes are on the crystal's structure and ground state.", "In a wide-gap oxide of Ti, V, Nb, Ta, Mo or W, the gap in r²SCAN is typically 0 to 15% below the measured edge of absorption, by our tests."], "caution": "Some of these results are doubtful; see the notes after them.", "values": {"electron_mass_mₑ": 8.7, "electron_masses_by_direction_mₑ": {"in the ab plane": 12, "along c": 5.8}, "electron_density_of_states_mass_mₑ": 9.6, "effective_density_of_conduction_states_at_300_K_per_cm3": 7.4e+20, "conduction_bottom_at": "Γ", "distance_to_the_next_conduction_band_eV": 0.0, "hole_mass_mₑ": 14, "hole_masses_by_direction_mₑ": {"in the ab plane": 14, "along c": 15}, "hole_density_of_states_mass_mₑ": 11, "effective_density_of_valence_states_at_300_K_per_cm3": 9.1e+20, "valence_top_at": "Γ", "distance_to_the_next_valence_band_eV": 0.0}, "structure": {"origin_choice": 2, "cell": {"a": 11.668, "c": 10.036}, "sites": [["Ca", "4a", 0, 0.25, 0.125], ["Ca", "4b", 0, 0.25, 0.625], ["Ca", "16f", 0.128, 0.0488, 0.4001], ["Ta", "16f", 0.0806, 0.0565, 0.8742], ["O", "16f", 0.0397, 0.4019, 0.0099], ["O", "16f", 0.0393, 0.4375, 0.7452], ["O", "16f", 0.0546, 0.3869, 0.4437], ["O", "16f", 0.187, 0.4616, 0.2295]], "relaxed_in": "r²SCAN", "starting_structure": "a calculated one from the Materials Project"}, "ground_state": {"method": "r²SCAN", "program": "dft", "energy_above_hull_meV_per_atom": 25, "magnetic_order": "none"}, "notes_on_the_results": {"notes": ["With spin–orbit coupling the conduction bottom is at a point near k = (1, 0, 0.08), so the electrons' masses may differ from these.", "The remaining notes are on the crystal's structure and ground state.", "Learned potentials relaxed some other structures of this formula and put them higher, and DFT didn't calculate them, so one may still be lower."], "on_the_method": {"known_error": "We have no test on bands as narrow as its electrons' and holes', whose masses depend strongly on the functional, and whose real carriers often hop as small polarons."}}, "run_times": {"this_property": ["r²SCAN single point with band energies, 6 runs (52 atoms, 3×3×3 k-mesh): from 12 s (bands at 1 k-point) to 2.8 min (bands at 320 k-points) on 16 vCPUs (AMD EPYC), summing to 7.8 min.", "BoltzTraP2, band interpolation and Boltzmann transport (52 atoms, 26 bands, 165 irreducible k-points): 6 s on 4 vCPUs (Intel Xeon).", "Together these used 2.1 vCPU-hours."]}}